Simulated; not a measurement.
{"formula": "YFeO4", "space_group": "I4_1/amd", "property": "refractive index and optical absorption", "method": {"name": "r²SCAN+U by independent particles, moved to HSE06's gap, without excitons, local fields, phonons or spin–orbit coupling", "program": "dft", "known_error": "We have no test on magnets, and in our tests on 54 other crystals with direct gaps over 1.2 eV, it missed the refractive index measured below the gap by 3% on average."}, "notes": ["HSE06 can hold up moments and open a false gap in a compound that is really a metal, as many with one d electron or a mixed valence are.", "The onsets share the error of HSE06's gap. In our tests on 44 magnetic insulators of 3d metals, HSE06 missed the measured gap, mostly an edge of absorption, by 0.7 eV on average, and was usually too wide.", "Coordinates of k are in the reciprocal axes of the conventional cell.", "The remaining notes are on the crystal's structure and ground state.", "In our tests on oxides, the gap in r²SCAN with a U missed measured ones by 0.5 eV on average, and was about as often too wide as too narrow.", "r²SCAN+U can choose the wrong magnetic order, or give one to a crystal that really has none."], "caution": "Some of these results are doubtful; see the notes after them.", "values": {"refractive_index_at_long_wavelengths": 2.46, "electronic_permittivity": 6.04, "refractive_index_at_589_nm": 3.65, "refractive_index_at_589_nm_by_polarisation": {"across c": 3.26, "along c": 4.33}, "birefringence_at_long_wavelengths": 0.46, "birefringence_at_589_nm": 1.074, "abbe_number": null, "onset_of_direct_absorption_at_1_per_μm_eV": 2.0, "onset_above_band_gap_eV": 0.44, "onset_of_direct_absorption_at_10_per_μm_eV": 2.1, "direct_absorption_at_589_nm_per_μm": 11, "efficiency_of_an_ideal_solar_cell_0.5_μm_thick_by_direct_absorption_percent": 16.7}, "structure": {"origin_choice": 2, "cell": {"a": 7.062, "c": 6.351}, "sites": [["Y", "4a", 0, 0.75, 0.125], ["Fe", "4b", 0, 0.25, 0.375], ["O", "16h", 0, 0.0743, 0.1894]], "relaxed_in": "r²SCAN+U (U = 2.5 eV on Fe)", "starting_structure": "a calculated one from the Alexandria database"}, "ground_state": {"method": "r²SCAN+U", "program": "dft", "energy_above_hull_meV_per_atom": 204, "magnetic_order": "ferromagnetic"}, "notes_on_the_results": {"notes": ["Every transition is moved up by 1.28 eV, which makes the least direct gap 2.00 eV, as in HSE06. The band gap in HSE06 is 1.56 eV, and without phonons nothing is absorbed between the two.", "The transition across r²SCAN+U's least direct gap, at a point near k = (0.15, 0.07, 0), is weak: its Kane energy 2|p|²/m is 0.07 eV, as a mean over polarisations (0.10 across c and 0.00 along c). No transition at that point up to 3.0 eV higher has a mean Kane energy of 1 eV. But absorption is strong just above that gap, so the transition across the least direct gap doesn't describe the edge.", "The polarisations' onsets lie close together: their spread, from where one reaches 1 per μm to where all do, is 0.04 eV.", "Up to 9 eV, the mean ε₂, smoothed by 0.1 eV, has 5 peaks, of which the lowest in energy and the most prominent are 6.7 at 2.5 eV, 3.4 at 3.5 eV, 5.8 at 4.6 eV and 5.8 at 5.8 eV.", "Light of 589 nm lies above the direct gap, so the index there is the real part of a complex one, which we haven't tested and which can change fast with the wavelength. The mean index doesn't rise from 656 nm to 486, where it is 3.01 and 2.58, so it has no Abbe number.", "Sunlight (AM1.5G) offers 26.8 mA/cm² above the band gap of 1.56 eV, of which a film 500 nm thick on a mirror, with no reflection at its front, absorbs 14.5 by direct transitions. With only the radiative loss of a perfect absorber with that gap, a film's efficiency would be 16.7%. With so indirect a gap a real film also absorbs with a phonon's help, as silicon does, and could be far more efficient. That is as uncertain as the absorption near the edge.", "The shift exceeds the gap that it corrects, so the strength of the absorption near the edge is uncertain. Where that absorption is strong, the index is uncertain too, even at long wavelengths. In a magnet one shift for all transitions is crude, and those within an ion's own shell, which colour many such crystals, are missing.", "The remaining notes are on the crystal's structure and ground state.", "The gap depends on the magnetic order: on the k-points of the final runs in r²SCAN+U, an order with opposed spins at +5.9 meV per Fe has a gap about 0.5 eV wider than the given order's."]}, "run_times": {"this_property": ["HSE06 single point with band energies (12 atoms, 45 k-points, bands at 9 k-points, spin-polarised): 24 s on 16 vCPUs (AMD EPYC).", "r²SCAN+U single point with independent-particle optics (12 atoms, 256 k-points, 110 bands, k·p interpolation between the k-points, spin-polarised): 87 s on 4 vCPUs (AMD EPYC).", "r²SCAN+U single point with independent-particle optics (12 atoms, 256 k-points, 1 k-point for the optics, 36 empty bands, spin-polarised): 42 s on 4 vCPUs (AMD EPYC).", "Together these used 15 vCPU-minutes."]}}